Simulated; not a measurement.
{"formula": "Ag3PS4", "space_group": "Pmn2_1", "property": "Pockels effect", "method": {"name": "r²SCAN perturbation theory for χ⁽²⁾, the Raman tensors, the Born charges and the vibrations at Γ, in a clamped cell at 0 K and at low optical frequency", "program": "The DFT code, with our own scripts for combining those by Veithen, Gonze and Ghosez's formula", "known_error": "In our tests on ten bulk crystals with gaps over 1.5 eV in r²SCAN, a main entry was typically 16% from the measured one and 0.6 to 1.3 times it, but three or four times off against films of AlN and GaN, and other entries were rougher."}, "notes": ["r is in Voigt's notation, with x, y and z along a, b and c. Symmetry gives the entries that aren't listed, and all change sign in the inverted crystal.", "Each largest value is over all polarisations of the light and directions of the field. The field's sense, which isn't given, is the one that makes r positive, and its parts' signs follow that.", "A field E changes the refractive index n by −n³rE/2.", "The remaining notes are on the crystal's structure and ground state.", "r²SCAN puts Cu's and Ag's filled d levels too high, so such a compound's gap is typically 0.6 to 1.1 eV too narrow, and can close."], "values": {"largest_r_pm_per_V": 3.89, "largest_n3r_pm_per_V": 66.2, "largest_n3r_over_the_permittivity_along_the_field_pm_per_V": 6.76, "of_the_largest_r": {"light_polarised": "along c", "field": "along c", "electrons_part_pm_per_V": 1.57, "ions_part_pm_per_V": 2.32, "clamped_permittivity_along_the_field": 9.8, "vibrations_that_give_most": [{"frequency_cm-1": 133, "part_pm_per_V": 1.05, "kinetic_energy": "52% on S, 29% on Ag and 19% on P"}, {"frequency_cm-1": 69, "part_pm_per_V": 0.29, "kinetic_energy": "89% on Ag"}, {"frequency_cm-1": 24, "part_pm_per_V": 0.29, "kinetic_energy": "90% on Ag"}]}, "r_pm_per_V": {"r33": 3.89, "r13": -2.83, "r51": -2.0, "r23": -1.89, "r42": -1.53}, "electrons_parts_pm_per_V": {"r33": 1.57, "r13": -0.57, "r51": -0.54, "r23": -0.91, "r42": -0.87}, "ions_parts_pm_per_V": {"r33": 2.32, "r13": -2.27, "r51": -1.46, "r23": -0.98, "r42": -0.66}, "refractive_indices_for_light_polarised": {"along a": 2.521, "along b": 2.521, "along c": 2.572}}, "structure": {"cell": {"a": 7.638, "b": 6.907, "c": 6.51}, "sites": [["Ag", "2a", 0, 0.1479, 0], ["Ag", "4b", 0.2234, 0.2996, 0.4452], ["P", "2a", 0, 0.8054, 0.4688], ["S", "2a", 0, 0.0763, 0.6011], ["S", "2a", 0, 0.8084, 0.1543], ["S", "4b", 0.2202, 0.6568, 0.567]], "relaxed_in": "r²SCAN", "starting_structure": "a measured one from the Crystallography Open Database"}, "ground_state": {"method": "r²SCAN", "program": "dft", "energy_above_hull_meV_per_atom": 0, "magnetic_order": "none"}, "notes_on_the_results": {"notes": ["The electrons' response keeps r²SCAN's own gap, which is about 1.5 eV on its k-mesh, though a mesh can miss the band edges. The cell is clamped, as above its acoustic resonances, so the part that a piezoelectric strain adds is left out.", "The product n³r is largest for about the same light and field as r.", "The ratio of n³r to the clamped permittivity along the field is largest for about the same light and field as r."]}, "run_times": {"this_property": ["r²SCAN DFPT Raman tensors and χ⁽²⁾ with their ground state (16 atoms, 48 k-points, 8×8×8 k-mesh for the field's response in a reduced basis): 21 min on 16 vCPUs (AMD EPYC).", "r²SCAN DFPT Γ-point phonons, permittivity and Born charges with their ground state (16 atoms, 48 k-points, 8×8×8 k-mesh for the field's response in a reduced basis): 16 min on 16 vCPUs (Intel Xeon).", "Together these used 9.9 vCPU-hours."]}}